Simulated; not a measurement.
{"formula": "MnAl2TiO6", "space_group": "R3", "property": "lattice thermal conductivity", "of": {"temperature_K": 600}, "method": {"name": "the phonons' Boltzmann equation with three-phonon, four-phonon and isotope scattering but none by spins, and wave-like tunnelling between branches, on forces from r²SCAN+U", "program": "The DFT code, phono3py 4.13 and FourPhonon 1.3, with our own scripts for the force constants", "known_error": "In our test of r²SCAN near 300 K on 44 crystals that are bonded in three dimensions, it lay typically 13% above single crystals' measured values and 50% above polycrystals', and one in ten was off by a factor of 2. None of those was a metal or a magnet, or held hydrogen."}, "notes": ["The crystal is taken as perfectly ordered, and any mixing of its elements on one kind of site, as in a solid solution, would usually lower the conductivity, and greatly if their masses differ widely.", "The conductivity is a mean over directions, for the perfect lattice as it is at 0 K, whether or not that survives to this temperature.", "The force constants were fitted to the forces in 70 randomly displaced supercells, with Born charges found by perturbation theory with PBEsol+U, on the crystal as relaxed in that, with a U of 3.9 eV on Mn.", "The forces are those of the antiferromagnetic state that was calculated, at 0 K. Heat that the spins carry is left out, and so is their scattering of phonons. That scattering would lower the lattice's part, above all where the spins are disordered. In our test at 300 K, MnF₂, MnO and MnTe, and NiO and Fe₂O₃ with a U, came out at 0.7 to 1.4 times their measured conductivities, but Cr₂O₃ at 3.4 times.", "The strongest bonds set the cubic forces' share, which says little of a loosely held atom.", "The carriers' medians are weighted by the heat that each mode carries, and that of the free path needn't be the product of the other two. These medians follow whichever modes still carry the heat, so more scattering can raise them.", "Branches are counted from the lowest at each wavevector.", "The phonons' mesh has 1,089 wavevectors, and a listed mode's share of the heat is that of all its equivalent wavevectors together. The modes nearest Γ also stand for the longer waves that the mesh misses, so their shares, and those of the lowest frequencies, depend on the mesh.", "Tunnelling between branches is in the conductivity, and is left out of the shares of the heat and of the medians.", "The heat capacity and the diffusivity too are the vibrations' alone.", "Wavevectors q are in the reciprocal axes of the conventional cell.", "The remaining notes are on the crystal's structure and ground state.", "In our tests on oxides of divalent Mn or Ni, the gap in r²SCAN with a U was mostly too narrow, by up to 1.8 eV.", "r²SCAN+U can choose the wrong magnetic order, or give one to a crystal that really has none."], "values": {"conductivity_W_per_m_K": 4.9, "conductivity_by_axis_W_per_m_K": {"a": 5.0, "b": 5.0, "c": 4.7}, "isotopically_pure_conductivity_W_per_m_K": 4.9, "conductivity_in_100_nm_grains_W_per_m_K": 3.8, "conductivity_by_axis_within_one_100_nm_grain_W_per_m_K": {"a": 3.9, "b": 3.9, "c": 3.7}, "frequency_below_which_heat_is_carried_in_100_nm_grains_cm-1": {"50%": 104, "90%": 347}, "percent_of_heat_by_the_lowest_three_branches_in_100_nm_grains": 78, "lattice_thermal_diffusivity_mm2_per_s": 1.3, "isochoric_heat_capacity_MJ_per_m3_K": 3.94, "heat_carriers": {"median_free_path_nm": 24, "median_speed_km_per_s": 4.6, "median_lifetime_ps": 4.2, "percent_of_heat_capacity_that_carries_half_the_heat": 0.36}, "frequency_below_which_heat_is_carried_cm-1": {"50%": 90, "90%": 247}, "percent_of_heat_by_frequency_cm-1": {"0 to 50": 10, "50 to 100": 48, "100 to 150": 23, "150 to 200": 5, "200 to 250": 3, "250 to 300": 1, "300 to 350": 2, "350 to 400": 2, "400 to 450": 1, "over 450": 4}, "percent_of_heat_by_branch": {"1": 19, "2": 35, "3": 29, "4": 3, "5": 2, "6": 2, "7 to 30": 10}, "modes_that_carry_the_most_heat": [{"branch": 3, "at": "q = (1/11, 0, 0)", "equivalent_wavevectors": 6, "frequency_cm-1": 67, "speed_km_per_s": 9.4, "lifetime_ps": 12, "percent_of_heat": 10.2}, {"branch": 2, "at": "q = (1/11, 0, 0)", "equivalent_wavevectors": 6, "frequency_cm-1": 36, "speed_km_per_s": 5.1, "lifetime_ps": 20, "percent_of_heat": 4.9}, {"branch": 2, "at": "q = (1/11, 0, 1/3)", "equivalent_wavevectors": 6, "frequency_cm-1": 57, "speed_km_per_s": 5.1, "lifetime_ps": 18, "percent_of_heat": 4.7}, {"branch": 3, "at": "q = (0, 0, 1/3)", "equivalent_wavevectors": 2, "frequency_cm-1": 72, "speed_km_per_s": 8.3, "lifetime_ps": 12, "percent_of_heat": 3.7}, {"branch": 2, "at": "q = (0, 1/11, 1/3)", "equivalent_wavevectors": 6, "frequency_cm-1": 57, "speed_km_per_s": 5.1, "lifetime_ps": 12, "percent_of_heat": 3.1}, {"branch": 3, "at": "q = (1/11, 0, 1/3)", "equivalent_wavevectors": 6, "frequency_cm-1": 95, "speed_km_per_s": 8.4, "lifetime_ps": 4.3, "percent_of_heat": 2.9}, {"branch": 1, "at": "q = (0, 1/11, 1/3)", "equivalent_wavevectors": 6, "frequency_cm-1": 55, "speed_km_per_s": 5.1, "lifetime_ps": 11, "percent_of_heat": 2.9}, {"branch": 1, "at": "q = (1/11, 0, 0)", "equivalent_wavevectors": 6, "frequency_cm-1": 32, "speed_km_per_s": 4.6, "lifetime_ps": 13, "percent_of_heat": 2.7}], "heat_capacity_weighted_anharmonic_linewidth_percent_of_frequency": 3.9, "cubic_forces_at_classical_thermal_displacements_percent_of_harmonic": 18, "four_phonon_percent_of_heat_carrying_phonons_scattering": 8, "tunnelling_percent_of_conductivity": 18}, "structure": {"cell": {"a": 4.983, "c": 13.307}, "sites": [["Mn", "3a", 0, 0, 0], ["Al", "3a", 0, 0, 0.2199], ["Al", "3a", 0, 0, 0.7206], ["Ti", "3a", 0, 0, 0.514], ["O", "9b", 0.0294, 0.3421, 0.7936], ["O", "9b", 0.0717, 0.718, 0.2882]], "relaxed_in": "r²SCAN+U (U = 1.7 eV on Mn and 1.4 eV on Ti)", "starting_structure": "a calculated one from the Alexandria database"}, "ground_state": {"method": "r²SCAN+U", "program": "dft", "energy_above_hull_meV_per_atom": 60, "magnetic_order": "antiferromagnetic"}, "notes_on_the_results": {"notes": ["The conductivity would be 7% higher without four-phonon scattering, and unchanged in the relaxation-time approximation.", "Our own correction for the longest sound waves, which phono3py's mesh samples poorly, gives 14% of the conductivity.", "The grains' walls are taken to scatter every phonon. The conductivity in grains includes 0.91 W/(m K) of tunnelling, which was calculated again with the walls' scattering added to the modes' widths. The values by axis within one grain include tunnelling.", "Tunnelling isn't calculated again for the mean values without four-phonon scattering and with one isotope of each element, but is held at 0.91 W/(m K).", "By the fitted force constants, the lowest optical mode at Γ is 170 cm⁻¹, moving the atoms mostly along c, with 72% of its kinetic energy on Mn and 14% on O; and the lowest mode of the waves that double the cell, at q = (0, 1/2, 1), is 135 cm⁻¹, moving the atoms mostly along c, with 76% of its kinetic energy on Mn. A mode can be low because its atoms are heavy, so these shares needn't show which atom is held most loosely.", "A separate calculation of its harmonic spectrum, by frozen waves, found no imaginary mode at its own wavevectors."]}, "run_times": {"this_property": ["Drawing of randomly displaced supercells: 2 s on 4 vCPUs (AMD EPYC).", "r²SCAN+U single point, 74 runs (spin-polarised): from 8 s (60 atoms, 6 k-points) to 36 s (100 atoms, 2×2×2 k-mesh) on 16 vCPUs (AMD EPYC), summing to 22 min.", "PBEsol+U single point (20 atoms, 49 k-points, spin-polarised): 9 s on 4 vCPUs (AMD EPYC).", "PBEsol+U single point (20 atoms, 242 k-points, spin-polarised): 12 s on 16 vCPUs (AMD EPYC).", "PBEsol+U relaxation (20 atoms, 49 k-points, spin-polarised, 7 steps): 8 s on 16 vCPUs (AMD EPYC).", "PBEsol+U single point with band energies, 2 runs (20 atoms, 242 k-points, spin-polarised): 19 s (bands at 69 k-points) and 19 s (bands at 38 k-points) on 16 vCPUs (AMD EPYC).", "PBEsol+U DFPT permittivity and Born charges with their ground state (20 atoms, 98 k-points, further k-points of its own for the field's response, spin-polarised): 32 s on 16 vCPUs (AMD EPYC).", "phono3py and FourPhonon, phonon Boltzmann transport with three-phonon scattering and randomly sampled four-phonon processes, after a fit of force constants to given forces (10 atoms, 1,089 three-phonon q-points): 5.1 min on 16 vCPUs (AMD EPYC).", "Together these used 7.7 vCPU-hours."]}}